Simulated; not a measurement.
{"formula": "Eu2PdZn", "space_group": "Pmc2_1", "property": "orbital make-up of the electronic states", "method": {"name": "r²SCAN, with Löwdin's projections of the states", "program": "our DFT code", "known_error": "In our tests on 61 crystals, our DFT code and VASP agreed within 0.05 eV on a centre and 1 point on a share nine times in ten, but another choice of orbitals often changes a share by 10 to 60% of itself, and typically moves a centre by 0.1 eV, or by 0.3 for an early metal's d and 0.7 for a metal's p."}, "notes": ["Our DFT code projects the states on free atoms' orbitals, made orthogonal by Löwdin's method, and our own script averages over energy, so counts and shares are approximate.", "A shell's centre is the mean energy of the middle 80% of its filled states, over all its element's atoms, and its marks are the means around their 10% and 90% points. Its count includes its share of the bonds, so a formally empty shell has one too.", "In our tests against measurement (in arXiv:1505.05245 and arXiv:2007.11150), r²SCAN put the d states of Zn and Cd 1.6 to 3.2 eV too high.", "Energies are from the Fermi level, and states are counted down to −12 eV, or −17 for Eu 5d and Zn 3d. A shell may have gaps between its marks, so its centre is a mean and needn't be a level. Weight in a distant band can pull a mark far out, and the centre too.", "Densities of states are of both spins, and are converged to about 5%, except beside narrow peaks and in dips. Those at the Fermi level are averaged over about 0.1 eV, so beside a steep edge they take in its tail.", "The rest of the states lies in shells that aren't named, such as most elements' outer s, or in no orbital, as between the atoms. Most metals' empty p shells aren't projected on, so their neighbours' counts and shares take in part of that weight.", "The d shell of Eu is wide enough to take in part of the neighbours' states, so its weight in the filled states and at the Fermi level can be too high.", "These states are calculated without spin–orbit coupling, which would split Eu 4f.", "The remaining notes are on the crystal's structure and ground state.", "r²SCAN puts Eu's filled 4f levels too high, which narrows the gap of a compound of divalent Eu or closes it, and its volume can be 5% too small.", "r²SCAN can choose the wrong magnetic order in a metal."], "structure": {"cell": {"a": 4.413, "b": 5.99, "c": 7.962}, "sites": [["Eu", "2a", 0, 0.1345, 0], ["Eu", "2b", 0.5, 0.381, 0.3579], ["Pd", "2a", 0, 0.3516, 0.6468], ["Zn", "2b", 0.5, 0.1345, 0.708]], "relaxed_in": "r²SCAN", "starting_structure": "a guess, made by putting other elements into another crystal's structure, and relaxing or resizing it with learned potentials"}, "values": {"filled_shells": {"Eu 5d": {"electrons_per_atom": 1.6, "centre_eV": -1.96, "lower_mark_eV": -4.7, "upper_mark_eV": -0.3}, "Eu 4f": {"electrons_per_atom": 6.9, "centre_eV": -0.42, "lower_mark_eV": -0.6, "upper_mark_eV": -0.3}, "Pd 4d": {"electrons_per_atom": 9.4, "centre_eV": -3.08, "lower_mark_eV": -3.6, "upper_mark_eV": -2.5}, "Zn 3d": {"electrons_per_atom": 9.9, "centre_eV": -7.43, "lower_mark_eV": -7.5, "upper_mark_eV": -7.4}}, "states_at_the_fermi_level_per_eV_per_atom": 0.64, "mean_states_per_eV_per_atom_in_ranges_from_the_fermi_level": {"−1.5 to 0 eV": 2.7, "−0.3 to 0 eV": 1.1, "0 to 0.3 eV": 0.69, "0 to 1.5 eV": 0.9}, "shares_at_the_fermi_level_percent": {"Eu 5d": 47, "Eu 4f": 23, "Pd 4d": 4, "the rest": 25}, "states_at_the_fermi_level_per_eV_per_atom_of_its_element": {"Eu 5d": 0.6, "Eu 4f": 0.3, "Pd 4d": 0.11, "Zn 3d": 0.006}}, "ground_state": {"method": "r²SCAN", "program": "our DFT code", "energy_above_hull_meV_per_atom": 0, "magnetic_order": "ferromagnetic"}, "notes_on_the_results": {"notes": ["Within 1.5 eV of the Fermi level the density of states, per eV and atom and averaged over about 0.1 eV, is highest (13.06) at −0.40 eV. It stays above half of that from −0.53 to −0.28 eV. Within 1.5 eV of the Fermi level it is lowest (0.27) at −1.10 eV."]}, "run_times": {"this_property": ["Our DFT code, r²SCAN single point with density of states (8 atoms, 240 k-points, 1,485-point k-mesh for the density of states, spin-polarised): 3.4 min on 16 vCPUs (Intel Xeon)."]}}